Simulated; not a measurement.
{"formula": "Y2TiNi4Ge3", "space_group": "P-4m2", "property": "Bader charges", "method": {"name": "r²SCAN, with Bader's analysis of the density", "program": "our DFT code", "known_error": "In our tests on over 100 crystals, our DFT code's and VASP's mean charges of an element differed by 0.01 e in the median, and by about 0.3 e at most, in perchlorates, where our DFT code's match a calculation with all the electrons."}, "notes": ["Sites are numbered by element in the order of the structure's list, and are given only where an element's atoms differ by 0.05 e or more.", "A Bader charge is not an oxidation state: in a salt it's usually smaller, and in an alloy it also counts how the atoms share the space.", "Our own script averages the atoms' charges, and gives any maximum of the density on a bond between two like atoms of a non-metal or metalloid to those atoms.", "Electrons between the atoms, as in an electride, count as an atom's unless the density has a maximum there.", "The remaining notes are on the crystal's structure and ground state.", "r²SCAN can give a metal moments that are too large, or that the real one lacks, and can choose the wrong order."], "caution": "The crystal's structure or ground state is in some doubt; see the notes after the results.", "values": {"mean_charges_e": {"Y": 1.71, "Ti": 1.21, "Ni": -0.68, "Ge": -0.63}, "charges_of_unlike_sites_e": {"Ni1": -0.31, "Ni2": -0.3, "Ni3": -1.06, "Ge1": -0.71, "Ge2": -0.6}, "mean_basin_volumes_Å3": {"Y": 15.0, "Ti": 11.4, "Ni": 15.7, "Ge": 18.6}}, "structure": {"cell": {"a": 3.942, "c": 10.285}, "sites": [["Y", "2g", 0, 0.5, 0.2611], ["Ti", "1a", 0, 0, 0], ["Ni", "1c", 0.5, 0.5, 0.5], ["Ni", "1d", 0, 0, 0.5], ["Ni", "2g", 0, 0.5, 0.8609], ["Ge", "1b", 0.5, 0.5, 0], ["Ge", "2g", 0, 0.5, 0.6326]], "relaxed_in": "r²SCAN", "starting_structure": "a calculated one from the Alexandria database"}, "ground_state": {"method": "r²SCAN", "program": "our DFT code", "energy_above_hull_meV_per_atom": 55, "magnetic_order": "ferromagnetic", "kind_of_order_is_decided_in_this_method": false}, "notes_on_the_results": {"notes": ["The remaining notes are on the crystal's structure and ground state.", "The magnetic order is undecided, since the lowest states are too close to rank with confidence."]}, "run_times": {"this_property": ["Our DFT code, r²SCAN single point with Bader charges (10 atoms, 648 k-points, spin-polarised): 82 s on 16 vCPUs (Intel Xeon)."]}}